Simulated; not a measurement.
{"formula": "CrFe3Al2", "space_group": "Cmmm", "property": "surface energy and work function", "of": {"face": "(0 2 1)", "terminations": ["half a plane of Fe, with Al at 0.26 Å beneath it as cut", "half a plane of Fe, with Al at 0.45 Å beneath it as cut"]}, "method": {"name": "r²SCAN on a slab", "program": "dft", "known_error": "In our r²SCAN tests on four faces of Fe and Ni, work functions were 0.25 to 1.0 eV too low, and Fe's mean surface energy matched measurement; other magnets' are untested."}, "notes": ["The slab was started in the crystal's magnetic order, and no other was tried at the face.", "The surface stress is rough: in our test on one face of a metal, it went from 0.8 to 1.9 N/m with the mesh and the thickness.", "The moments are sizes, for each element's outermost atoms, however deep those lie. Each is within a sphere whose radius is about 0.4 of its atom's shortest bond, so a change in that bond at the face changes the value by that alone.", "The cut leaves half of one plane on each side, and a face that ends in a whole plane can have very different values.", "The cut breaks 30.3 Fe–Al (2.48 to 2.60 Å), 20.2 Fe–Fe (2.68 to 2.99 Å), 11.5 Cr–Al (2.84 to 2.91 Å), 10.1 Cr–Fe (2.43 to 2.47 Å) and 5.8 Al–Al (2.84 to 2.88 Å) bonds per nm², for the two new faces together.", "The slab's two sides differ, so its energy and stress are their means, and any pair of numbers is in the order of the terminations.", "The slab is bare and stoichiometric. A learned potential (PET-OMat) chose its cut and starting positions, from which r²SCAN relaxed it, with its middle held. A reconstruction may have been missed, and no other thickness was tried.", "The remaining notes are on the crystal's structure and ground state.", "r²SCAN puts the magnetic metals Cr, Fe and Co too low in energy beside many of their compounds, so one that has been made can seem unstable, most of all where that element is among its competing phases.", "r²SCAN can give a metal moments that are too large, or that the real one lacks, and can choose the wrong order."], "caution": "Some of these results are doubtful; see the notes after them.", "structure": {"cell": {"a": 4.127, "b": 12.406, "c": 5.673}, "sites": [["Cr", "4i", 0, 0.1611, 0], ["Fe", "4k", 0, 0, 0.2435], ["Fe", "8n", 0, 0.3288, 0.2361], ["Al", "2b", 0.5, 0, 0], ["Al", "2c", 0.5, 0, 0.5], ["Al", "4j", 0, 0.1653, 0.5]], "relaxed_in": "r²SCAN", "starting_structure": "a calculated one from the Alexandria database", "slab": {"atoms": 72, "thickness_A": 12.6, "surface_cell": {"a": 8.25, "b": 8.61, "gamma": 102.6}}}, "values": {"mean_surface_energy_J_per_m2": 2.35, "work_function_eV": [4.22, 4.32], "mean_tensile_surface_stress_averaged_over_directions_N_per_m": 1.1, "outer_atoms_move_out_from_slab_middle_A": [{"Fe": -0.34}, {"Fe": -0.31}], "moment_within_spheres_of_topmost_atoms_μB": [{"Fe": 2.93, "Cr": {"least": 3.03, "greatest": 3.33}}, {"Fe": 2.94, "Cr": {"least": 1.32, "greatest": 2.26}}], "their_moment_within_spheres_in_the_crystal_μB": [{"Fe": 2.33, "Cr": 0.57}, {"Fe": 2.33, "Cr": 0.57}]}, "ground_state": {"method": "r²SCAN", "program": "dft", "energy_above_hull_meV_per_atom": 165, "magnetic_order": "antiferromagnetic"}, "notes_on_the_results": {"notes": ["Relaxing moves Cr atoms by up to 1.7 Å, so the values are of a face that has rearranged, and may no longer end as it was cut.", "Another cut of this face gives 2.4 J/m², as the mean of its two sides.", "Another cut of this face gives 2.37 J/m², as the mean of its two sides.", "Another cut of this face gives 2.37 J/m².", "The remaining notes are on the crystal's structure and ground state.", "In its magnetic order, a distortion strains the crystal by up to 1.5% and shifts atoms by up to 0.02 Å, which is averaged out in the structure that is given."]}, "run_times": {"this_property": ["The learned potential PET-OMat, first guess at the structure, which DFT may not use (24 atoms): 9 s on 4 vCPUs (Intel Xeon).", "The learned potential PET-OMat, screening and relaxations of candidate slabs, 4 runs: from 70 s (at most 96 atoms, 1 face) to 4.4 min (at most 96 atoms, 11 faces) on 16 vCPUs (AMD EPYC), summing to 8.9 min.", "r²SCAN relaxation in a fixed cell, 6 runs (spin-polarised, cell with vacuum): from 2.4 min (48 atoms, 30 k-points, 5 steps) to 55 min (72 atoms, 25 k-points, 23 steps) on 16 vCPUs (Intel Xeon), summing to 2.8 h.", "r²SCAN single point, 9 runs (spin-polarised): from 57 s (24 atoms, 756 k-points) to 27 min (72 atoms, 49 k-points, cell with vacuum) on 16 vCPUs (Intel Xeon), summing to 68 min.", "Together these used 66 vCPU-hours.", "These runs were for 6 cuts of its faces together."]}}